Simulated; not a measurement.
{"formula": "C18H18CoN4O6", "space_group": "P-1", "property": "band gap and magnetic moments under pressure", "method": {"name": "r²SCAN+rVV10, from cells of slightly less and more volume with the shape and atoms relaxed, at 0 K", "program": "dft", "known_error": "In our tests of r²SCAN on nine mostly stiff crystals without moments, the gap's dE/d ln V was on average 1.0 eV from the measured one and its dE/dP 7 meV per GPa, though a soft crystal's error per GPa can be many times that, and those tests say nothing of a magnet's slopes."}, "notes": ["Its molecules, chains or layers are only weakly bound to one another, so the modulus, and any slope per GPa, is rough.", "The remaining notes are on the crystal's structure and ground state.", "Without a U, the gap in r²SCAN+rVV10 of a compound with moments on an open d shell can be several times too narrow.", "r²SCAN+rVV10 can choose the wrong magnetic order, or give one to a crystal that really has none."], "caution": "The crystal's structure or ground state is in some doubt; see the notes after the results.", "structure": {"cell": {"a": 6.924, "b": 8.491, "c": 8.762, "alpha": 100.28, "beta": 114.08, "gamma": 102.63}, "sites": [["N", "2i", 0.1316, 0.9855, 0.2565], ["N", "2i", 0.2677, 0.0646, 0.5462], ["H", "2i", 0.073, 0.6468, 0.0837], ["H", "2i", 0.1727, 0.4465, 0.2542], ["H", "2i", 0.1775, 0.2336, 0.3963], ["H", "2i", 0.2839, 0.9818, 0.9103], ["H", "2i", 0.3189, 0.1364, 0.6712], ["H", "2i", 0.3195, 0.8428, 1.0048], ["H", "2i", 0.3297, 0.5375, 0.5772], ["H", "2i", 0.3889, 0.8287, 0.7381], ["H", "2i", 0.405, 0.5452, 0.1263], ["Co", "1a", 0, 0, 0], ["C", "2i", 0.1399, 0.6853, 0.2249], ["C", "2i", 0.1712, 0.8492, 0.3156], ["C", "2i", 0.1908, 0.1096, 0.3979], ["C", "2i", 0.1959, 0.5747, 0.3218], ["C", "2i", 0.2579, 0.8981, 0.4992], ["C", "2i", 0.2842, 0.6261, 0.5049], ["C", "2i", 0.3176, 0.7888, 0.597], ["C", "2i", 0.3515, 0.2809, 1.0027], ["C", "2i", 0.4417, 0.4658, 0.0373], ["O", "2i", 0.2035, 0.8824, 0.9305], ["O", "2i", 0.233, 0.2349, 0.0743], ["O", "2i", 0.3966, 0.1801, 0.9057]], "relaxed_in": "r²SCAN+rVV10", "starting_structure": "a measured one from the Crystallography Open Database"}, "values": {"gap_slope_with_pressure_meV_per_GPa": -134, "gap_slope_with_log_volume_eV": 2.59, "least_direct_gap_slope_with_log_volume_eV": 2.68, "log_moment_slope_with_log_volume": -0.02, "hydrostatic_bulk_modulus_GPa": 19.2}, "ground_state": {"method": "r²SCAN+rVV10", "program": "dft", "energy_above_hull_meV_per_atom": 161, "band_gap_eV": 1.35, "magnetic_order": "ferromagnetic", "kind_of_order_is_decided_in_this_method": false}, "notes_on_the_results": {"notes": ["With 2% less and more volume (steps of 0.02 in ln V), and the shape and atoms relaxed, in the same magnetic order, the pressure changes by +0.40 and −0.37 GPa, which is a bulk modulus of 19.2 GPa. Each 1% of volume changes a by 0.55%, b by 0.19% and c by −0.13%, and the angles too.", "The r²SCAN+rVV10 gap changes by −51 meV when squeezed and by +52 meV when stretched, so dE/d ln V is 2.59 eV and dE/dP is −134.4 meV per GPa.", "The least direct gap changes by −53 meV when squeezed and by +54 meV when stretched, so its dE/d ln V is 2.68 eV and its dE/dP is −139.2 meV per GPa.", "The integral of the spin density's size, which is 0.07 μB per atom, changes by +0.03% when squeezed and by −0.04% when stretched, so d ln m/d ln V is −0.02. The net moment doesn't change.", "The remaining notes are on the crystal's structure and ground state.", "The magnetic order is undecided, since the lowest states are too close to rank with confidence."]}, "run_times": {"this_property": ["r²SCAN+rVV10 relaxation in a fixed cell, 11 runs (47 atoms, 100 k-points, spin-polarised): from 78 s (1 step) to 3.5 min (8 steps) on 16 vCPUs (AMD EPYC), summing to 28 min.", "r²SCAN+rVV10 single point with band energies, 3 runs (47 atoms, 100 k-points, bands at 51 k-points, spin-polarised): 59 to 68 s each on 16 vCPUs (AMD EPYC), summing to 3.1 min.", "Together these used 8.3 vCPU-hours."]}}